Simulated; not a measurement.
{"formula": "CsCo2PuBr8", "space_group": "R-3", "property": "Bader charges", "method": {"name": "r²SCAN+U (U = 2.3 eV on Co and 1 eV on Pu), with Bader's analysis of the density", "program": "our DFT code", "known_error": "In our tests on over 100 crystals, our DFT code's and VASP's mean charges of an element differed by 0.01 e in the median, and by about 0.3 e at most, in perchlorates, where our DFT code's match a calculation with all the electrons."}, "notes": ["A Bader charge is not an oxidation state: in a salt it's usually smaller, and in an alloy it also counts how the atoms share the space.", "Our own script averages the atoms' charges, and gives any maximum of the density on a bond between two like atoms of a non-metal or metalloid to those atoms.", "The values leave out spin–orbit coupling.", "The remaining notes are on the crystal's structure and ground state.", "In our tests on five chlorides and bromides, the gap in r²SCAN with a U was up to 1.5 eV too narrow.", "r²SCAN+U can choose the wrong magnetic order, or give one to a crystal that really has none."], "caution": "The crystal's structure or ground state is in some doubt; see the notes after the results.", "structure": {"cell": {"a": 6.935, "c": 29.778}, "sites": [["Cs", "3a", 0, 0, 0], ["Co", "6c", 0, 0, 0.2494], ["Pu", "3b", 0, 0, 0.5], ["Br", "6c", 0, 0, 0.3281], ["Br", "18f", -0.0073, 0.3403, 0.4445]], "relaxed_in": "r²SCAN+U (U = 2.3 eV on Co and 1 eV on Pu)", "starting_structure": "a calculated one from the Alexandria database"}, "values": {"mean_charges_e": {"Cs": 0.89, "Co": 1.09, "Pu": 2.0, "Br": -0.63}, "mean_basin_volumes_Å3": {"Cs": 42.3, "Co": 14.2, "Pu": 21.7, "Br": 39.9}}, "ground_state": {"method": "r²SCAN+U", "program": "our DFT code", "energy_above_hull_meV_per_atom": 59, "magnetic_order": "ferrimagnetic", "kind_of_order_is_decided_in_this_method": false}, "notes_on_the_results": {"notes": ["The remaining notes are on the crystal's structure and ground state.", "The ground state's moments on plutonium are the spins alone, without the orbital moments that spin–orbit coupling brings. The real moments on plutonium, and their order, may be quite different, or they may vanish.", "The magnetic order is undecided, since the lowest states are too close to rank with confidence."]}, "run_times": {"this_property": ["Our DFT code, r²SCAN+U single point with Bader charges (12 atoms, 128 k-points, spin-polarised): 49 s on 16 vCPUs (Intel Xeon)."]}}